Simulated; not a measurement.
{"formula": "CaMnCoSi2", "space_group": "I-4m2", "property": "relaxed structure and formation energy", "method": {"name": "r²SCAN", "program": "dft", "known_error": "On magnetic metals in our tests, it missed measured formation enthalpies by 0.08 eV per atom and volumes by 2% on average. Its competing phases and elements may have used any of our builds. Put on one zero, their energies agreed within 0.13 meV per atom in nine of ten, but about one magnetic run in fifty ended in another state."}, "notes": ["A learned potential took the relaxation's first steps, and DFT finished it. No distortion of lower symmetry was looked for, except any that an order of spins or orbitals brings, so the crystal may be unstable against one.", "The hull is built from a list of measured and predicted phases of these elements, in the same method. Most of those were relaxed by a learned potential and then loosely by DFT, which in a few left the potential's cell as it was.", "In our tests the cohesive energies of 22 transition metals missed by 0.4 eV per atom on average, and a compound carries its elements' errors in proportion.", "The states at the Fermi level are averaged over about 0.1 eV.", "Our list of phases has no other structure of this formula, so none was compared.", "r²SCAN puts the magnetic metals Cr, Fe and Co too low in energy beside many of their compounds, so one that has been made can seem unstable, most of all where that element is among its competing phases. In our tests, the formation energies of CoSb, Co₂P, Zr₂Co, HfCo₂, FeGe, FeSi and Cr₃Si lay about 0.1 to 0.2 eV per atom above measured ones, but those of Pt's alloys with Cr or Fe (CrPt₃, FePt, FePt₃ and Fe₃Pt) lay about as far below.", "r²SCAN can give a metal moments that are too large, or that the real one lacks, and can choose the wrong order."], "values": {"formation_energy_eV_per_atom": -0.476, "energy_above_hull_meV_per_atom": 45, "cohesive_energy_eV_per_atom": 4.35, "band_gap_eV": 0.0, "states_at_fermi_level_per_eV_per_atom": 0.32, "unenhanced_sommerfeld_coefficient_mJ_per_K2_per_mol_of_atoms": 0.75, "density_g_per_cm3": 4.41, "volume_Å3_per_atom": 15.82, "magnetic_order": "ferrimagnetic", "kind_of_order_is_decided_in_this_method": true, "net_moment_μB_per_formula_unit": 2.43, "dimensions_of_bonding": 3, "is_polar": false, "nearest_neighbours_Å": {"Co–Si": 2.35, "Mn–Si": 2.35, "Ca–Si": 3.06}, "neighbours": {"Ca": "8 Si at 3.06 Å, 4 Mn at 3.21 Å and 4 Co at 3.21 Å", "Mn": "4 Si at 2.35 Å, 4 Co at 2.79 Å and 4 Ca at 3.21 Å", "Co": "4 Si at 2.35 Å, 4 Mn at 2.79 Å and 4 Ca at 3.21 Å", "Si": "2 Mn at 2.35 Å, 2 Co at 2.35 Å, 1 Si at 2.52 Å and 4 Ca at 3.06 Å"}, "shortest_distances_of_other_pairs_Å": {"Ca–Ca": 3.95, "Mn–Mn": 3.95, "Co–Co": 3.95}, "lowest_mixture_of_other_formulas": [{"formula": "MnCoSi", "space_group": "Pnma", "share_of_atoms": 0.6, "formation_energy_eV_per_atom": -0.463, "structure_is_from": "the Materials Project"}, {"formula": "CaSi", "space_group": "Cmcm", "share_of_atoms": 0.4, "formation_energy_eV_per_atom": -0.609, "structure_is_from": "the Materials Project"}], "energy_above_that_mixture_meV_per_atom": 45}, "structure": {"cell": {"a": 3.949, "c": 10.146}, "sites": [["Ca", "2a", 0, 0, 0], ["Mn", "2c", 0, 0.5, 0.25], ["Co", "2d", 0, 0.5, 0.75], ["Si", "4e", 0, 0, 0.3757]], "relaxed_in": "r²SCAN", "before_relaxation": {"source": "a calculated one from the Alexandria database", "space_group": "I-4m2", "cell": {"a": 3.934, "c": 10.137}, "sites": [["Ca", "2a", 0, 0, 0], ["Mn", "2c", 0, 0.5, 0.25], ["Co", "2d", 0, 0.5, 0.75], ["Si", "4e", 0, 0, 0.3739]]}}, "notes_on_the_results": {"notes": ["The formation energy is relative to fcc Ca, antiferromagnetic δ-Mn (lower in r²SCAN than its usual form), ferromagnetic fcc Co (lower in r²SCAN than its usual form) and diamond Si."]}, "run_times": {"relaxation_and_ground_state": ["The learned potential PET-OMat, first guess at the structure, which DFT may not use (5 atoms): 9 s on 4 vCPUs (AMD EPYC).", "r²SCAN single point (5 atoms, 128 k-points, spin-polarised): 56 s on 4 vCPUs (AMD EPYC).", "r²SCAN relaxation (5 atoms, 512 k-points, spin-polarised, 6 steps): 39 s on 4 vCPUs (AMD EPYC).", "r²SCAN relaxation, 4 runs (spin-polarised): from 15 s to 24 s (both of those: 10 atoms, 256 k-points, 6 steps) on 16 vCPUs (AMD EPYC), summing to 79 s.", "r²SCAN single point, 9 runs: from 8 s (5 atoms, 576 k-points, light settings) to 42 s (10 atoms, 288 k-points, spin-polarised, light settings) on 4 vCPUs (AMD EPYC), summing to 3.4 min.", "r²SCAN single point, 7 runs (spin-polarised): from 11 s (10 atoms, 288 k-points, light settings) to 34 s (20 atoms, 392 k-points) on 16 vCPUs (AMD EPYC), summing to 2.1 min.", "r²SCAN single point with band energies (5 atoms, 1,568 k-points, bands at 284 k-points, spin-polarised): 15 s on 16 vCPUs (AMD EPYC).", "Together these used 79 vCPU-minutes."]}}